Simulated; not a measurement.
{"material": "HfO2 with Sr on 3.12% of the cation sites and compensating vacancies on 1.56% of the O sites, as a (001) film at 0% biaxial strain", "series": ["Fluorite oxides with 1 Sr on cation sites and 1 anion vacancy, in a cell of 32 formula units, as a (001) film at 0% strain: the host changes", "HfO2 with 1 X on cation sites and 1 anion vacancy, in a cell of 32 formula units, as a (001) film at 0% strain: the element X changes", "HfO2 with n Sr on cation sites and n anion vacancies, in a cell of 32 formula units, as a (001) film at 0% strain: the number n changes", "HfO2 with 1 Sr on cation sites and 1 anion vacancy, in a cell of 32 formula units, as a (001) film: the strain changes"], "method": "Plane-wave PAW DFT in our DFT code, with static nuclei, in a neutral periodic cell of 32 formula units, Hf31SrO63. Structures were searched with the learned potential PET-MAD, which also proposed the steps, and relaxed on r²SCAN+rVV10's forces at the k-point (¼, ¼, ¼). Values in r²SCAN, PBEsol and LDA are each relaxed again in that functional, on its own lattice, and HSE06's are single points on the r²SCAN+rVV10 structures. Energies, gaps and charges are taken on four k-points that include Γ, after a search for lower electronic states, which also tries spin in the main method, and in the others if the gap is narrow. A gap is between the last filled and the first empty level there, a defect's included. The smooth cutoff is centred at 570 eV, or 510 eV in HSE06. The film is a bulk cell with no surfaces, whose plane is held at this strain from the same composition's stress-free polar phase (positive is tensile). It can stretch and shear out of that plane. The polar phase's long axis is a, its polar and spacer layers alternate along b, and its polar axis is c. Space groups are those of the pure oxides. The starting state was tested for a plateau by relaxing its atoms further, towards 0.001 eV/Å, and then its cell if they moved, and any fall of over 0.5 meV per formula unit was kept. The reversed states and any minimum on a route weren't tested so. The cations are in one fixed quasi-random arrangement. Coordinations are Hoppe's effective ones, with their weighted bond lengths. The dopants' and vacancies' sites aren't searched again in the reversed state, so it can differ in energy. Uniform reversal is a climbing elastic band on which the rows of anions along c are held in step, as is the ions' net shift along a and b. The atoms are otherwise free. A barrier is its top over the starting state. That top wasn't tested for a second unstable direction, so a lower way may lie beside it. The polarisation is half the charge that a reversal moves along c, by Berry phases. Those phases, and the images' and the reversed state's energies, are at (¼, ¼, ¼). The steepest slope is the field along c at which the band's own path would run downhill throughout. Nothing is relaxed in a field, so it only estimates the intrinsic coercive field. Real films switch by nuclei and moving walls, at lower fields. The free path holds no atoms, and its barrier depends on the cell's size. It was searched with PET-MAD, on which its way between the saddles rests. The other methods have only the saddle that is highest in the main one.", "known_errors": ["The checks against measurements give mean differences, for r²SCAN+rVV10 unless another method is named. Our marks were set beforehand. A value's is in brackets, and changes between compositions or stresses have to be within 50% of their size, with 80% going the right way.", "The polarisation by the tetragonal route, against spontaneous ones inferred from Y-doped HfO2 films: 12% off on 3 values (mark 20%). This met our marks.", "That polarisation, against √3 times the remanent one of (111) HfO2 films with Ce, Y or Zr: 2.1 times as large on 5 values (mark 20%); the changes are 46% off; 2 of 2 go the right way. This missed our marks. A remanent value counts only the part of a film that is polar and switches.", "The steepest slope of a uniform reversal's energy against its polarisation, on the route where it's least, against the coercive fields along c of (111) HfO2 films with Ce, Y or Zr: 7.7 times as large on 5 values (mark 50%). This missed our marks. Films switch by nuclei and moving walls.", "Barriers have no measured values. Other dopants weren't checked, nor the effects of vacancies or strain.", "VASP's r²SCAN+rVV10 differs by 4% on 22 barriers (of 74 meV per formula unit on average).", "In undoped crystals, on 24 barriers (of 106 meV per formula unit on average), the differences from the RPA are 5% for r²SCAN+rVV10, 7% for r²SCAN, 5% for PBEsol, 9% for LDA and 12% for HSE06.", "The free path is searched twice, the second time harder, and the lower sound one is kept. ", "Our DFT code warns that the Berry phases' mesh is coarse, but 2×2×4 k-points changed 15 polarisations by 0.3% at most.", "Another quasi-random arrangement of the dopants changed 48 uniform barriers by 11% on average, and 37 meV per formula unit at most."], "doubts": ["Some of these results are doubtful; see the notes after them."], "starting_state": {"r²SCAN+rVV10": {"a_b_c_A": [5.243, 5.022, 5.067], "volume_per_cation_site_A3": 33.36, "by_element": {"Sr": {"coordination": 6.3, "bond_A": 2.434, "bader_charge_e": 1.59}, "Hf": {"coordination": 6.7, "bond_A": 2.128, "bader_charge_e": 2.73}, "O": {"coordination": 3.4, "bond_A": 2.129, "bader_charge_e": -1.37}}, "mean_anion_shifts_from_fluorite_A": {"tetragonal_along_a": 0.346, "polar_along_c": 0.282, "antipolar_along_c": 0.282}, "mean_stress_in_the_plane_GPa": 0.0}, "gap_eV": {"r²SCAN+rVV10": 4.16, "HSE06": 5.29}}, "uniform_reversal": {"by the tetragonal structure": {"motion": "The threefold oxygens go back through their fluorite sites, and the same layers end polar.", "barrier_meV_per_formula_unit": {"r²SCAN+rVV10": 76.5, "r²SCAN": 74.0, "PBEsol": 70.9, "LDA": 68.7, "HSE06": 70.7}, "polarisation_uC_per_cm2": {"r²SCAN+rVV10": 49.3, "r²SCAN": 47.5, "PBEsol": 49.6, "LDA": 51.9}, "steepest_slope_as_a_field_there_and_back_MV_per_cm": {"r²SCAN+rVV10": [17.7, 11.1], "r²SCAN": [17.2, 10.3], "PBEsol": [16.9, 10.8], "LDA": [16.4, 14.2]}, "reversed_state's_energy_meV_per_formula_unit": {"r²SCAN+rVV10": 30.4, "r²SCAN": 28.3, "PBEsol": 26.2, "LDA": 27.8}, "r²SCAN+rVV10": {"tetragonal_minimum": "a distorted one, in which only 41% of the Hf and Zr that could have eight bonds keep them", "anions'_mean_travel_against_the_cations_A": 0.534, "effective_charge_of_an_anion_over_that_travel_e": -1.95, "images": {"charge_switched_uC_per_cm2": [0.0, 7.4, 15.6, 24.6, 34.3, 48.3, 56.2, 62.2, 72.1, 77.9, 84.8, 92.0, 98.5], "energy_meV_per_formula_unit": [0.0, 14.5, 44.1, 67.9, 76.4, 65.0, 55.4, 61.8, 69.6, 66.6, 55.4, 38.9, 30.4], "largest_force_left_eV_per_A": 0.03}}, "top": {"r²SCAN+rVV10": {"a_b_c_A": [5.243, 5.022, 5.08], "angles_deg": [90.6, 90.0, 90.0], "volume_per_cation_site_A3": 33.44, "by_element": {"Sr": {"coordination": 6.7, "bond_A": 2.449, "bader_charge_e": 1.59}, "Hf": {"coordination": 6.3, "bond_A": 2.119, "bader_charge_e": 2.73}, "O": {"coordination": 3.2, "bond_A": 2.122, "bader_charge_e": -1.37}}, "mean_anion_shifts_from_fluorite_A": {"tetragonal_along_a": 0.296, "polar_along_c": 0.089, "antipolar_along_c": 0.081}, "mean_stress_in_the_plane_GPa": -0.7}, "gap_eV": {"r²SCAN+rVV10": 4.61, "HSE06": 5.76}}}, "with the layers changing roles": {"motion": "The spacer layers turn polar as the polar ones turn into spacers. Halfway is the Pbcn structure, or the tetragonal one where the antipolar shift vanishes.", "barrier_meV_per_formula_unit": {"r²SCAN+rVV10": 76.9, "r²SCAN": 46.4, "PBEsol": 49.1, "LDA": 70.8, "HSE06": 70.2}, "polarisation_uC_per_cm2": {"r²SCAN+rVV10": 49.7, "r²SCAN": 47.6, "PBEsol": 49.9, "LDA": 52.4}, "steepest_slope_as_a_field_there_and_back_MV_per_cm": {"r²SCAN": [18.8, 12.5], "PBEsol": [19.6, 12.9], "LDA": [16.3, 38.3]}, "reversed_state's_energy_meV_per_formula_unit": {"r²SCAN+rVV10": 21.9, "r²SCAN": 20.1, "PBEsol": 20.8, "LDA": 23.2}, "no_field": "In r²SCAN+rVV10 the band takes another way, or is too irregular for one.", "antipolar_shift_near_halfway_A": {"r²SCAN+rVV10": 0.24, "r²SCAN": 0.25, "PBEsol": 0.26, "LDA": 0.23}, "r²SCAN+rVV10": {"anions'_mean_travel_against_the_cations_A": 0.539, "effective_charge_of_an_anion_over_that_travel_e": -1.95, "images": {"charge_switched_uC_per_cm2": [0.0, 5.6, 11.6, 18.0, 25.3, 33.4, 42.6, 45.0, 44.8, 45.3, 46.4, 47.7, 49.2, 50.6, 52.8, 55.5, 59.6, 64.6, 69.4, 73.1, 79.0, 85.7, 89.9, 95.7, 99.3], "energy_meV_per_formula_unit": [0.0, 6.4, 22.0, 41.9, 60.4, 72.5, 76.6, 76.8, 74.2, 67.0, 56.0, 44.9, 36.8, 31.7, 32.3, 41.2, 52.3, 58.4, 60.8, 60.3, 50.6, 45.9, 45.4, 28.5, 21.9], "largest_force_left_eV_per_A": 0.06}}, "top": {"r²SCAN+rVV10": {"a_b_c_A": [5.243, 5.022, 5.076], "angles_deg": [90.4, 88.2, 90.0], "volume_per_cation_site_A3": 33.4, "by_element": {"Sr": {"coordination": 6.8, "bond_A": 2.423, "bader_charge_e": 1.59}, "Hf": {"coordination": 6.3, "bond_A": 2.122, "bader_charge_e": 2.73}, "O": {"coordination": 3.2, "bond_A": 2.125, "bader_charge_e": -1.37}}, "mean_anion_shifts_from_fluorite_A": {"tetragonal_along_a": 0.288, "polar_along_c": 0.036, "antipolar_along_c": 0.074}, "mean_stress_in_the_plane_GPa": -1.0}, "gap_eV": {"r²SCAN+rVV10": 4.47, "HSE06": 5.62}}}, "across the cation planes": {"motion": "The threefold oxygens go on through a plane of cations, by the Pbcm structure. That moves charge the opposite way to the other two routes.", "barrier_meV_per_formula_unit": {"r²SCAN+rVV10": 163.1, "r²SCAN": 175.2, "PBEsol": 163.6, "LDA": 160.1, "HSE06": 190.2}, "polarisation_uC_per_cm2": {"r²SCAN+rVV10": 65.8, "r²SCAN": 67.1, "PBEsol": 65.7, "LDA": 65.4}, "steepest_slope_as_a_field_there_and_back_MV_per_cm": {"r²SCAN+rVV10": [19.0, 18.3], "r²SCAN": [19.8, 19.0], "PBEsol": [19.6, 18.8], "LDA": [20.5, 19.6]}, "reversed_state's_energy_meV_per_formula_unit": {"r²SCAN+rVV10": -0.1, "r²SCAN": -0.1, "PBEsol": -0.1, "LDA": -0.2}, "r²SCAN+rVV10": {"anions'_mean_travel_against_the_cations_A": 0.684, "effective_charge_of_an_anion_over_that_travel_e": -2.04, "images": {"charge_switched_uC_per_cm2": [0.0, 7.3, 16.7, 29.0, 45.0, 64.8, 85.2, 101.7, 114.5, 124.3, 131.6], "energy_meV_per_formula_unit": [0.0, 9.8, 42.6, 90.5, 140.1, 162.8, 139.4, 89.7, 41.8, 9.7, -0.1], "largest_force_left_eV_per_A": 0.03}}, "top": {"r²SCAN+rVV10": {"a_b_c_A": [5.243, 5.022, 4.964], "angles_deg": [90.9, 90.1, 90.0], "volume_per_cation_site_A3": 32.68, "by_element": {"Sr": {"coordination": 6.2, "bond_A": 2.454, "bader_charge_e": 1.59}, "Hf": {"coordination": 6.2, "bond_A": 2.114, "bader_charge_e": 2.71}, "O": {"coordination": 3.1, "bond_A": 2.106, "bader_charge_e": -1.36}}, "mean_anion_shifts_from_fluorite_A": {"tetragonal_along_a": 0.356, "polar_along_c": 0.606, "antipolar_along_c": 0.605}, "mean_stress_in_the_plane_GPa": 0.5}, "gap_eV": {"r²SCAN+rVV10": 3.88, "HSE06": 4.97}}}}, "easiest_uniform_route": {"r²SCAN+rVV10": "by the tetragonal structure or with the layers changing roles (within 2 meV)", "r²SCAN": "with the layers changing roles", "PBEsol": "with the layers changing roles", "LDA": "by the tetragonal structure", "HSE06": "with the layers changing roles or by the tetragonal structure (within 2 meV)"}, "lowest_free_path_found": {"search": "PET-MAD relaxed 14 paths, towards 3 reversed states. The one that was kept, by its r²SCAN+rVV10 top, began as the route across the cation planes, taken by single rows of oxygen. It has 7 high summits in PET-MAD, of which r²SCAN+rVV10 refined 2.", "barrier_meV_per_formula_unit": {"r²SCAN+rVV10": 36.0, "r²SCAN": 36.9, "PBEsol": 34.0, "LDA": 35.3, "HSE06": 38.4}, "PET-MAD": {"deepest_well_on_the_way_under_both_polar_states_meV_per_formula_unit": 12}, "r²SCAN+rVV10": {"barrier_eV_per_cell": 1.15, "barrier_over_the_lowest_uniform_one": 0.47, "rows_of_oxygen_at_the_top": {"under a fifth of the way": 7, "on their way": 1, "over four fifths of the way": 0}}, "top": {"r²SCAN+rVV10": {"a_b_c_A": [5.243, 5.022, 5.072], "angles_deg": [88.6, 89.9, 90.0], "volume_per_cation_site_A3": 33.38, "by_element": {"Sr": {"coordination": 6.3, "bond_A": 2.437, "bader_charge_e": 1.59}, "Hf": {"coordination": 6.6, "bond_A": 2.127, "bader_charge_e": 2.72}, "O": {"coordination": 3.3, "bond_A": 2.126, "bader_charge_e": -1.36}}, "mean_anion_shifts_from_fluorite_A": {"tetragonal_along_a": 0.34, "polar_along_c": 0.356, "antipolar_along_c": 0.361}, "mean_stress_in_the_plane_GPa": 0.7}, "gap_eV": {"r²SCAN+rVV10": 4.24, "HSE06": 5.34}}}, "changes": {"from": "HfO2 with Sr on 3.12% of the cation sites and compensating vacancies on 1.56% of the O sites, stress-free", "the barrier to uniform reversal by the tetragonal structure, in meV per formula unit": {"r²SCAN+rVV10": 0.7, "r²SCAN": -1.0, "PBEsol": 1.6, "LDA": 1.6, "HSE06": 2.1, "methods_agree_on_the_sign": "too close to tell"}, "the barrier to uniform reversal with the layers changing roles, in meV per formula unit": {"r²SCAN": -26.5, "HSE06": 10.2, "methods_agree_on_the_sign": "no among these, but there is no value in LDA", "note": "The other case's record lists a doubt on this."}, "the barrier to uniform reversal across the cation planes, in meV per formula unit": {"r²SCAN+rVV10": 1.2, "r²SCAN": 1.7, "PBEsol": -0.2, "LDA": -0.8, "HSE06": -0.5, "methods_agree_on_the_sign": "too close to tell"}, "the barrier on the lowest free path found, in meV per formula unit": {"r²SCAN+rVV10": -20.1, "r²SCAN": -23.6, "PBEsol": -21.0, "LDA": -19.3, "methods_agree_on_the_sign": "yes"}, "the polarisation that reverses by the tetragonal structure, in μC/cm²": {"r²SCAN+rVV10": 0.0, "r²SCAN": 0.1, "PBEsol": 0.1, "LDA": 0.1, "methods_agree_on_the_sign": "too close to tell"}, "the polarisation that reverses across the cation planes, in μC/cm²": {"r²SCAN+rVV10": 0.1, "r²SCAN": 0.0, "PBEsol": 0.0, "LDA": 0.0, "methods_agree_on_the_sign": "too close to tell"}}, "r²SCAN+rVV10_structure_at_the_top_by_the_tetragonal_structure": {"cell_A": [[10.487, 0.0, 0.0], [0.0, 10.045, 0.0], [0.001, -0.107, 10.159]], "fractional_positions": {"Sr": "0.9883 0.9918 0.0145", "Hf": "0.0112 0.0129 0.5166; 0.9988 0.2490 0.2540; 0.0032 0.2575 0.7704; 0.0050 0.5077 0.0195; 0.0027 0.4979 0.5036; 0.9901 0.7499 0.2714; 0.0122 0.7393 0.7548; 0.2483 0.9938 0.2538; 0.2424 0.0015 0.7592; 0.2503 0.2388 0.0066; 0.2495 0.2503 0.5045; 0.2510 0.5011 0.2599; 0.2472 0.5001 0.7609; 0.2549 0.7412 0.0114; 0.2534 0.7539 0.5100; 0.5104 0.0023 0.0074; 0.5090 0.9956 0.5148; 0.4820 0.2431 0.2568; 0.4879 0.2469 0.7528; 0.5094 0.5020 0.0074; 0.5081 0.4989 0.5145; 0.4931 0.7410 0.2611; 0.4974 0.7436 0.7545; 0.7337 0.0117 0.2640; 0.7455 0.0239 0.7626; 0.7452 0.2542 0.0238; 0.7604 0.2478 0.5130; 0.7398 0.4983 0.2705; 0.7561 0.5087 0.7675; 0.7461 0.7480 0.0324; 0.7679 0.7570 0.5287", "O": "0.1457 0.1307 0.1466; 0.0931 0.1455 0.3959; 0.1504 0.1322 0.6368; 0.1118 0.1311 0.8808; 0.0934 0.3761 0.1355; 0.1526 0.3881 0.3901; 0.0942 0.3850 0.6391; 0.1591 0.3739 0.8870; 0.1498 0.6217 0.1364; 0.1015 0.6362 0.3935; 0.1526 0.6364 0.6429; 0.1065 0.6202 0.8881; 0.1046 0.8695 0.1736; 0.1692 0.9048 0.4178; 0.0965 0.8884 0.6552; 0.1578 0.8660 0.8922; 0.3922 0.1130 0.1266; 0.3423 0.1313 0.3728; 0.3954 0.1208 0.6246; 0.3557 0.1167 0.8794; 0.3375 0.3571 0.1527; 0.4044 0.3731 0.3994; 0.3423 0.3636 0.6499; 0.4117 0.3621 0.9034; 0.3979 0.6107 0.1420; 0.3492 0.6269 0.3884; 0.3981 0.6151 0.6399; 0.3567 0.6148 0.8911; 0.3488 0.8620 0.1388; 0.4113 0.8752 0.3878; 0.3530 0.8684 0.6420; 0.4217 0.8651 0.8933; 0.6330 0.1304 0.1343; 0.5934 0.1256 0.3818; 0.6431 0.1387 0.6322; 0.6002 0.1381 0.8826; 0.5907 0.3793 0.1526; 0.6559 0.3809 0.4083; 0.5921 0.3950 0.6654; 0.6679 0.4042 0.9134; 0.6431 0.6236 0.1441; 0.5973 0.6268 0.3887; 0.6531 0.6367 0.6424; 0.6054 0.6483 0.8964; 0.5940 0.8787 0.1540; 0.6680 0.8866 0.4177; 0.5998 0.8933 0.6678; 0.7056 0.9160 0.9311; 0.8708 0.1352 0.1557; 0.8478 0.1030 0.4037; 0.8986 0.1237 0.6468; 0.8499 0.1519 0.8858; 0.8458 0.3830 0.1434; 0.9025 0.3622 0.3954; 0.8417 0.3725 0.6464; 0.9106 0.4037 0.8820; 0.8956 0.6294 0.1360; 0.8467 0.6177 0.3919; 0.9053 0.6191 0.6367; 0.8596 0.6694 0.8859; 0.8410 0.8649 0.1766; 0.9243 0.8505 0.4364; 0.8497 0.8644 0.6940"}}, "notes_on_the_results": {"doubts": ["In r²SCAN+rVV10 the band with the layers changing roles turns sharply at its highest image, which thus wasn't climbing when the band ended. So that barrier is only that image's height, and may be no saddle's."]}, "run_times": ["tighter r²SCAN+rVV10 relaxations of the phases in our DFT code, 5 runs (95 atoms): 73 to 172 s each on 8 vCPUs (AMD EPYC, Intel Xeon).", "one route's r²SCAN+rVV10 relaxations and elastic bands in our DFT code, with starts and steps from PET-MAD, 4 runs (95 atoms): 921 to 2,134 s each on 8 vCPUs (AMD EPYC, Intel Xeon).", "a search for paths with PET-MAD, and its r²SCAN+rVV10 saddles in our DFT code, 2 runs (95 atoms): 2,974 to 3,263 s each on 16 vCPUs (Intel Xeon).", "r²SCAN+rVV10 single points in our DFT code, with a search for lower electronic states and Bader charges (95 atoms): 1,854 s on 8 vCPUs (AMD EPYC).", "the phases, bands and saddle relaxed again in r²SCAN, in our DFT code, with steps from PET-MAD (95 atoms): 4,633 s on 8 vCPUs (AMD EPYC).", "tighter r²SCAN relaxations of the phases in our DFT code (95 atoms): 327 s on 8 vCPUs (AMD EPYC).", "r²SCAN single points in our DFT code, with a search for lower electronic states (95 atoms): 889 s on 8 vCPUs (AMD EPYC).", "the phases, bands and saddle relaxed again in PBEsol, in our DFT code, with steps from PET-MAD (95 atoms): 4,548 s on 8 vCPUs (AMD EPYC).", "tighter PBEsol relaxations of the phases in our DFT code (95 atoms): 471 s on 8 vCPUs (Intel Xeon).", "PBEsol single points in our DFT code, with a search for lower electronic states (95 atoms): 260 s on 8 vCPUs (AMD EPYC).", "the phases, bands and saddle relaxed again in LDA, in our DFT code, with steps from PET-MAD (95 atoms): 2,511 s on 8 vCPUs (AMD EPYC).", "tighter LDA relaxations of the phases in our DFT code (95 atoms): 246 s on 8 vCPUs (Intel Xeon).", "LDA single points in our DFT code, with a search for lower electronic states (95 atoms): 194 s on 8 vCPUs (AMD EPYC).", "HSE06 single points in our DFT code, with a search for lower electronic states (95 atoms): 4,362 s on 16 vCPUs (Intel Xeon).", "r²SCAN+rVV10 single points in our DFT code, with a search for lower electronic states and Berry phases (95 atoms): 3,321 s on 8 vCPUs (Intel Xeon).", "r²SCAN single points in our DFT code, with a search for lower electronic states and Berry phases (95 atoms): 3,804 s on 8 vCPUs (AMD EPYC 9755).", "PBEsol single points in our DFT code, with a search for lower electronic states and Berry phases (95 atoms): 809 s on 8 vCPUs (AMD EPYC).", "LDA single points in our DFT code, with a search for lower electronic states and Berry phases (95 atoms): 923 s on 8 vCPUs (AMD EPYC)."]}